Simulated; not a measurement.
{"formula": "Zr3RhPtAuZn3", "space_group": "P-6", "property": "Bader charges", "method": {"name": "r²SCAN, with Bader's analysis of the density", "program": "our DFT code", "known_error": "In our tests on over 100 crystals, our DFT code's and VASP's mean charges of an element differed by 0.01 e in the median, and by about 0.3 e at most, in perchlorates, where our DFT code's match a calculation with all the electrons."}, "notes": ["A Bader charge is not an oxidation state: in a salt it's usually smaller, and in an alloy it also counts how the atoms share the space.", "Our own script averages the atoms' charges, and gives any maximum of the density on a bond between two like atoms of a non-metal or metalloid to those atoms.", "Electrons between the atoms, as in an electride, count as an atom's unless the density has a maximum there.", "The values leave out spin–orbit coupling."], "structure": {"cell": {"a": 7.27, "c": 3.421}, "sites": [["Zr", "3j", 0.0671, 0.3262, 0], ["Rh", "1b", 0, 0, 0.5], ["Pt", "1d", "1/3", "2/3", 0.5], ["Au", "1e", "2/3", "1/3", 0], ["Zn", "3k", 0.3931, 0.3328, 0.5]], "relaxed_in": "r²SCAN", "starting_structure": "a calculated one from the Open Quantum Materials Database"}, "values": {"mean_charges_e": {"Zr": 1.68, "Rh": -1.73, "Pt": -1.87, "Au": -1.31, "Zn": -0.04}, "mean_basin_volumes_Å3": {"Zr": 14.0, "Rh": 22.3, "Pt": 24.6, "Au": 23.1, "Zn": 14.8}}, "ground_state": {"method": "r²SCAN", "program": "our DFT code", "energy_above_hull_meV_per_atom": 4, "magnetic_order": "none"}, "run_times": {"this_property": ["Our DFT code, r²SCAN single point with Bader charges (9 atoms, 686 k-points): 46 s on 4 vCPUs (AMD EPYC)."]}}